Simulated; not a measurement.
{"capacitor": "A film of polar (Pca2₁) Hf₀.₅Zr₀.₅O₂ (001), 8 cation planes thick, at the polar bulk's lattice, between Ti-ended TiN(111) electrodes", "model": "It's a periodic stack at 0 K, which starts as one domain with abrupt, coherent interfaces, though the search may move their outermost anions. One slab of the electrode joins the film's top to the next image's bottom, which shorts the capacitor. The cell's area is 79.2 Å², each plane has 6 of the film's cations, and the electrodes are strained onto it. The alloy is one ordered arrangement, with the same composition in every layer, so its gap can differ from a random alloy's. Unless a change is named, the film starts stoichiometric, with each face ending in half of a plane of O, one for each outermost cation. Polarisation is counted from the cubic fluorite's, with every O kept between its two planes of cations.", "method": "Plane-wave PAW DFT in VASP 6.6.1 at 520 eV, with 2 irreducible k-points, Gaussian smearing of 0.15 eV and no spin. For each face the learned potential PET-MAD proposed structures, from a basin-hopping search of the registry and the outermost atoms' places, at one orientation of the electrode. Where it found several low ones, they were ranked by three DFT steps each, in a film of 6 cation planes whose middle was held as in the bulk. The whole stack's atoms and its third cell vector were then relaxed in r²SCAN+rVV10, with PET-MAD proposing the steps. Every other method is a single point on that structure. A barrier is the distance from the Fermi level to the film's band edge, extrapolated to its outermost cations along the straight line of the electrostatic potential at its middle's atoms, whose slope is the field. In a polar (001) fluorite that line is fitted with a tail from each face, which falls to 31% a plane, so its field is the one that the middle would have without the faces' distortions. r²SCAN+rVV10's edges are those of a crystal that repeats the film's middle, on a Γ-centred mesh and without spin–orbit coupling. Each other method's edges are those, moved by its difference from r²SCAN+rVV10 in the bulk. r²SCAN+rVV10, PBEsol, LDA and RPBE, whose gaps are too small, are each self-consistent in the whole stack, as is TASK, whose gap is wider. The values with HSE06's edges keep r²SCAN+rVV10's potential and Fermi level in the stack. The polarisation is the Berry phase of the crystal that repeats the middle, and the displacement field adds the electrons' response to the film's field, by PBEsol's optical permittivity. A layer's offset is null where it lacks a fifth or more of the bulk's anions. A contact is a pair within 1.2 times the sum of its covalent radii, and isn't a bond where anions lie between two metals.", "known_errors": "These ideal interfaces miss our marks against measured ones, which are rough, oxidised and full of defects. Our 52 barriers with HSE06's edges are a mean of 0.6 eV (28%) off, counting three that we couldn't calculate as wholly wrong, and their changes between electrodes 0.47 eV (94%), with 71% of signs right. In GaN the Fermi level always came out too near the valence band, by up to 1.2 eV. In our own tests, HSE06 in the whole stack differed from its edges alone by a mean of 0.15 eV, and by up to 0.7 (25%). An electrode twice as thick moved two stacks' barriers by up to 0.07 eV (3%), and Quantum ESPRESSO matched VASP's PBEsol barriers to a mean of 0.01 eV (under 1%). The barriers' changes on switching also miss our mark. Eight are a mean of 0.7 eV (130%) from measured ones, which is worse than guessing no change. SrRuO₃'s screening length on BaTiO₃ is 2.1 and 3.4 times two measured ones. An electrode twice as thick moved two stacks' changes by 0.05 eV (14 and 10%). Faces of nearly the same energy can have very different barriers, and the search can miss a lower one. Between HfO₂, Hf₀.₅Zr₀.₅O₂ and ZrO₂ on one electrode, beyond the usual shift between those films, 30% of the barriers differed by over 0.25 eV (14% of their mean), and the worst by 2.5 eV, which can reverse the change on switching. So such a difference may come from the face that was found, and not from the film or electrode.", "numerical_checks": "The relaxation took 13 DFT points, and left a largest force of 0.022 eV/Å. With the faces' tails fitted, r²SCAN+rVV10's voltage across the film, as the top's barrier less the bottom's, is -0.54 V, where a plain line gives -0.34. A single point with spin ended with moments of up to 0.27 µB, on Ti, and an energy 0.106 eV a cell lower. A finer k-mesh moves PBEsol's barriers by up to 0.008 eV (0.2% of its gap), and the voltage across the film from -0.468 to -0.455 V (by 3%). Spin moves r²SCAN+rVV10's barriers by up to 0.043 eV (0.9% of its gap), and the voltage across the film from -0.539 to -0.497 V (by 8%).", "the_film's_bulk": {"lattice": "stress-free", "atoms_in_its_cell": 12, "that_cell's_r²SCAN+rVV10_edges_A": [5.245, 5.035, 5.057], "angles_deg": [90.0, 90.0, 90.0], "gaps_eV": {"r²SCAN+rVV10": 4.59, "PBEsol": 4.03, "LDA": 3.97, "RPBE": 4.14, "TASK": 5.33, "HSE06": 5.75}, "the_polar_phase's_r²SCAN+rVV10_polarisation_across_the_film_uC_per_cm2": 54.7, "its_PBEsol_optical_permittivity": 5.22}, "the_electrodes": {"crystal": "rock-salt TiN", "face": "Ti-ended TiN(111)", "r²SCAN+rVV10_bulk_a_b_c_A": [4.222, 4.222, 4.222], "principal_strains_to_fit_the_film_percent": [1.4, 1.2], "atomic_planes": 7, "atoms_in_its_first_plane": {"Ti": 10}}, "on_switching": {"about": "The downward state is the upward one inverted. Each polarity has its own lowest interfaces, so these include any change in their bonding or registry, which a real electrode may not follow. The effective screening length is ε₀ times the barrier's change over the displacement field's, and is negative where that bonding outweighs the imperfect screening.", "either_electrode": {"electron_barrier_with_the_polarisation_pointing_away_less_towards_it_eV": {"r²SCAN+rVV10": 0.54, "PBEsol": 0.47, "LDA": 0.46, "RPBE": 0.5, "TASK": 0.64, "the_methods_agree_in_sign": "yes", "PBEsol_on_a_finer_k-mesh": 0.46, "r²SCAN+rVV10_with_spin": 0.5}, "r²SCAN+rVV10_effective_screening_length_A": 0.05}}, "polarised_upwards": {"outcome": "It stays polar, with 90% of the bulk's polarisation across its middle, though at a face it became distorted.", "between_the_outermost_cation_planes_A": 17.45, "barriers_at_the_bottom_and_top_eV": {"HSE06's edges on r²SCAN+rVV10's line-up": {"for_electrons": [1.35, 0.81], "for_holes": [4.39, 4.92]}, "r²SCAN+rVV10": {"for_electrons": [0.93, 0.39], "for_holes": [3.65, 4.19]}, "PBEsol": {"for_electrons": [0.78, 0.31], "for_holes": [3.23, 3.7]}, "LDA": {"for_electrons": [0.76, 0.3], "for_holes": [3.2, 3.66]}, "RPBE": {"for_electrons": [0.82, 0.32], "for_holes": [3.3, 3.8]}, "TASK": {"for_electrons": [1.14, 0.51], "for_holes": [4.17, 4.8]}, "PBEsol_on_a_finer_k-mesh": {"for_electrons": [0.77, 0.32], "for_holes": [3.24, 3.69]}, "r²SCAN+rVV10_with_spin": {"for_electrons": [0.88, 0.39], "for_holes": [3.69, 4.19]}}, "upward_field_in_the_film_MV_per_cm": {"r²SCAN+rVV10": -3.1, "PBEsol": -2.7, "LDA": -2.6, "RPBE": -2.9, "TASK": -3.7}, "r²SCAN+rVV10_in_the_middle": {"upward_polarisation_of_its_structure_at_no_field_uC_per_cm2": 49.5, "upward_displacement_field_uC_per_cm2": 48.1, "strain_across_the_film_percent": 0.2}, "r²SCAN+rVV10_cation_planes_from_the_bottom": {"height_A": [0.0, 2.49, 5.03, 7.56, 10.09, 12.63, 15.14, 17.45], "cations'_offset_above_their_layer's_anions_A": [null, 0.25, 0.26, 0.26, 0.26, 0.26, 0.18, null], "that_offset_in_the_bulk_A": [0.29, 0.29, 0.29, 0.29, 0.29, 0.29, 0.29, 0.29], "states_at_the_Fermi_level_per_eV_and_cation": [0.24, 0.014, 0.002, 0.00033, 0.0012, 0.015, 0.061, 0.32], "nearest_phase_of_each_pair_of_neighbouring_layers": ["polar upwards", "polar upwards", "polar upwards", "polar upwards", "polar upwards", "polar upwards", "distorted"], "cations'_mean_Bader_charge_e": [2.19, 2.67, 2.67, 2.67, 2.67, 2.63, 2.54, 1.96]}, "r²SCAN+rVV10_interfaces": {"bottom": {"outermost_cations_to_the_electrode's_first_plane_A": 2.76, "that_plane's_buckling_A": 0.17, "outermost_non-metals'_heights_beyond_those_cations_A": {"O": [1.39, 1.46, 1.47, 1.5, 1.63, 1.67]}, "contacts_from_the_film_to_the_electrode": [{"pair": "O–Ti", "per_nm2": 22.7, "shortest_and_mean_A": [2.08, 2.16]}, {"pair": "Zr–Ti", "per_nm2": 13.9, "shortest_and_mean_A": [2.9, 3.46]}, {"pair": "Hf–Ti", "per_nm2": 12.6, "shortest_and_mean_A": [2.91, 3.39]}], "Bader_charge_of_the_electrode's_nearer_half_e_per_nm2": 6.1, "outermost_non-metals'_mean_Bader_charges_e": {"O": -1.4}, "search": "PET-MAD relaxed 192 structures, and DFT tried 4. In J/m² over the chosen one they had 0.05, 0.00, 0.08, 0.08 in r²SCAN+rVV10, roughly, and -0.01, 0.00, 0.02, 0.09 on PET-MAD."}, "top": {"outermost_cations_to_the_electrode's_first_plane_A": 2.63, "that_plane's_buckling_A": 0.21, "outermost_non-metals'_heights_beyond_those_cations_A": {"O": [1.26, 1.26, 1.28, 1.28, 1.44, 1.54]}, "contacts_from_the_film_to_the_electrode": [{"pair": "O–Ti", "per_nm2": 22.7, "shortest_and_mean_A": [2.08, 2.18]}, {"pair": "Hf–Ti", "per_nm2": 12.6, "shortest_and_mean_A": [2.86, 3.27]}, {"pair": "Zr–Ti", "per_nm2": 12.6, "shortest_and_mean_A": [2.87, 3.31]}], "the_film_is_reconstructed_here": "Its atoms under the outermost cations lie up to 0.9 Å from the bulk's sites.", "Bader_charge_of_the_electrode's_nearer_half_e_per_nm2": 5.9, "outermost_non-metals'_mean_Bader_charges_e": {"O": -1.41}, "search": "PET-MAD relaxed 192 structures, and DFT tried 4. In J/m² over the chosen one they had 0.00, 0.08, 0.08, 0.11 in r²SCAN+rVV10, roughly, and 0.00, 0.01, 0.04, 0.08 on PET-MAD."}}, "r²SCAN+rVV10_structure": {"formula": "O96Hf24Zr24Ti40N30", "cell_A": [[5.245, 0.0, 0.0], [0.005, 15.105, 0.0], [0.897, -7.718, 29.928]], "only_these_atoms_are_printed": "those from 0.7 Å inside the outermost cations' planes to 3.7 Å outside", "atoms_x_y_z_A": "Ti 3.42 12.10 -2.86; Ti 0.80 10.60 -2.83; Ti 0.75 13.63 -2.83; Ti 3.28 0.01 -2.77; Ti 0.77 4.57 -2.77; Ti 3.41 2.98 -2.75; Ti 3.38 6.05 -2.72; Ti 0.67 1.54 -2.72; Ti 3.32 9.10 -2.70; Ti 0.77 7.57 -2.69; O 1.70 12.14 -1.67; O 4.32 10.69 -1.63; O 1.46 15.07 -1.50; O 4.21 1.37 -1.47; O 4.14 13.62 -1.46; O 1.48 9.15 -1.39; Hf 5.11 14.97 -0.05; Zr 2.58 2.38 -0.04; Zr 2.55 7.47 -0.02; Hf 5.19 4.89 0.01; Hf 5.20 9.81 0.02; Zr 2.62 12.47 0.09; Zr 2.26 15.01 17.28; Hf 5.24 7.20 17.42; Hf 5.14 12.18 17.46; Hf 5.16 2.49 17.47; Zr 2.60 4.83 17.47; Zr 2.60 9.93 17.58; O 3.44 2.84 18.71; O 0.82 10.60 18.71; O 0.89 1.16 18.73; O 3.46 11.84 18.73; O 0.79 13.43 18.89; O 3.38 14.93 18.99; Ti 4.28 4.38 19.97; Ti 1.64 5.94 20.01; Ti 1.74 2.87 20.02; Ti 4.31 10.39 20.05; Ti 4.23 7.41 20.09; Ti 1.59 8.97 20.09; Ti 4.24 1.34 20.11; Ti 1.69 11.92 20.12; Ti 4.26 13.43 20.15; Ti 1.62 14.94 20.18; N 5.14 5.90 21.12; N 2.48 7.43 21.13"}}, "run_times": ["r²SCAN+rVV10 relaxation of the film's bulk crystal in VASP (12 atoms): 974 s on 32 vCPUs (AMD EPYC).", "r²SCAN+rVV10, PBEsol, LDA, RPBE, TASK band edges of the film's bulk crystal in VASP (12 atoms): 110 s on 32 vCPUs (AMD EPYC).", "HSE06 band edges of the film's bulk crystal in VASP (12 atoms): 2,856 s on 32 vCPUs (AMD EPYC).", "r²SCAN+rVV10 Berry phases and PBEsol optical permittivity of the film's bulk crystal in VASP (12 atoms): 1,084 s on 32 vCPUs (AMD EPYC).", "r²SCAN+rVV10 relaxation of an electrode's bulk crystal in VASP (8 atoms): 752 s on 16 vCPUs (AMD EPYC).", "search for an interface's structure with the learned potential PET-MAD, 2 runs (142 atoms): 795 to 835 s each on 32 vCPUs (AMD EPYC).", "first relaxation of a capacitor with the learned potential PET-MAD, 8 runs (178 to 214 atoms): 18 to 47 s each on 8 vCPUs (AMD EPYC, Intel Xeon).", "r²SCAN+rVV10 relaxation of a capacitor in VASP, with steps from PET-MAD, 9 runs (178 to 214 atoms): 3,230 to 9,263 s each on 32 vCPUs (AMD EPYC, Intel Xeon).", "r²SCAN+rVV10 single point of a capacitor in VASP, with Bader charges by critic2 (214 atoms): 2,504 s on 32 vCPUs (AMD EPYC).", "PBEsol, LDA, RPBE single points of a capacitor in VASP (214 atoms): 2,857 s on 32 vCPUs (Intel Xeon).", "PBEsol single point of a capacitor in VASP (214 atoms): 3,536 s on 32 vCPUs (AMD EPYC).", "r²SCAN+rVV10 single point of a capacitor with spin in VASP (214 atoms): 5,934 s on 32 vCPUs (AMD EPYC).", "TASK single point of a capacitor in VASP (214 atoms): 1,863 s on 32 vCPUs (AMD EPYC).", "r²SCAN+rVV10 band edges and Berry phase of a crystal that repeats the film's middle in VASP (12 atoms): 80 s on 32 vCPUs (AMD EPYC)."]}